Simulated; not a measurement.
{"formula": "Mg3N2", "space_group": "Ia-3", "property": "spin–orbit splittings at the band edges", "method": {"name": "r²SCAN with spin–orbit coupling", "program": "dft", "known_error": "In our tests on 11 semiconductors with no atom heavier than tellurium, r²SCAN's split-off energies were typically 5% under the measured ones (in Carrier and Wei, arXiv:cond-mat/0403409), while its gaps are usually too narrow, and its spin splittings have had only one test against measurement (Sakano et al., arXiv:1205.3005)."}, "notes": ["The bands, and so the gap, were made self-consistent with spin–orbit coupling, with no atom moved.", "The crystal has an inversion, which with time reversal keeps every level twofold, so no band's spins are split.", "The remaining notes are on the crystal's structure and ground state.", "The gap in r²SCAN is typically 20 to 30% too narrow, by our tests."], "values": {"r²SCAN_gap_without_the_coupling_eV": 2.22, "r²SCAN_gap_with_the_coupling_eV": 2.21, "valence_top_at": "Γ", "conduction_bottom_at": "Γ", "valence_spin_splitting_meV": 0, "valence_spin_splitting_coefficient_α_eV_Å": 0, "conduction_spin_splitting_meV": 0, "conduction_spin_splitting_coefficient_α_eV_Å": 0}, "measured": ["Measured: band gap 2.8 eV (anti-bixbyite).", "Measured: band gap 2.8 eV."], "structure": {"cell": {"a": 9.932}, "sites": [["Mg", "48e", 0.0978, 0.139, 0.6322], ["N", "8a", 0, 0, 0], ["N", "24d", 0.2808, 0, 0.25]], "relaxed_in": "r²SCAN", "starting_structure": "a calculated one from the Materials Project"}, "ground_state": {"method": "r²SCAN", "program": "dft", "energy_above_hull_meV_per_atom": 0, "magnetic_order": "none"}, "notes_on_the_results": {"notes": ["Without the coupling, neither edge is a threefold level that lies clear of the other bands, so no split-off energy is given."]}, "run_times": {"this_property": ["r²SCAN+SOC single point with band energies (40 atoms, 3×3×3 k-mesh, with a search for the band edges): 12 min on 16 vCPUs (AMD EPYC)."]}}